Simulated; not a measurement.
{"formula": "In7GeIrO8", "space_group": "F-43m", "property": "Bader charges", "method": {"name": "r²SCAN, with Bader's analysis of the density", "program": "our DFT code", "known_error": "In our tests on over 100 crystals, our DFT code's and VASP's mean charges of an element differed by 0.01 e in the median, and by about 0.3 e at most, in perchlorates, where our DFT code's match a calculation with all the electrons."}, "notes": ["Sites are numbered by element in the order of the structure's list, and are given only where an element's atoms differ by 0.05 e or more.", "A Bader charge is not an oxidation state: in a salt it's usually smaller, and in an alloy it also counts how the atoms share the space.", "Our own script averages the atoms' charges, and gives any maximum of the density on a bond between two like atoms of a non-metal or metalloid to those atoms.", "The values leave out spin–orbit coupling.", "The remaining notes are on the crystal's structure and ground state.", "The gap of an oxide of Zn, Cd, In or tetravalent Sn in r²SCAN is often half the real one."], "values": {"mean_charges_e": {"In": 1.35, "Ge": 2.42, "Ir": -1.41, "O": -1.31}, "charges_of_unlike_sites_e": {"In1": 1.82, "In2": 1.28}, "mean_basin_volumes_Å3": {"In": 16.8, "Ge": 8.0, "Ir": 25.6, "O": 13.9}}, "structure": {"cell": {"a": 10.162}, "sites": [["In", "4a", 0, 0, 0], ["In", "24g", 0.5006, 0.25, 0.25], ["Ge", "4b", 0.5, 0.5, 0.5], ["Ir", "4c", 0.25, 0.25, 0.25], ["O", "16e", 0.6011, 0.6011, 0.6011], ["O", "16e", 0.8796, 0.8796, 0.8796]], "relaxed_in": "r²SCAN", "starting_structure": "a calculated one from the Materials Project"}, "ground_state": {"method": "r²SCAN", "program": "our DFT code", "energy_above_hull_meV_per_atom": 0, "magnetic_order": "none"}, "run_times": {"this_property": ["Our DFT code, r²SCAN single point with Bader charges (17 atoms, 6×6×6 k-mesh): 15 s on 4 vCPUs (AMD EPYC)."]}}